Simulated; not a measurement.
{"formula": "Cs2CuPu3O12", "space_group": "P-1", "property": "magnetic ground state among collinear orders", "method": {"name": "r²SCAN+U (U = 1 eV on Pu)", "program": "dft", "known_error": "Our tests don't give its error for the magnetic order of a compound of Np or Pu, and it can choose the wrong order, or give one to a crystal that really has none."}, "notes": ["The moments are spins alone, and a site's is that within a sphere whose radius is about 0.4 of its atom's shortest bond.", "A label such as Pu2 counts that element's sites, in the structure's order.", "The values with spin–orbit coupling rest on a further run, with no atom moved and the spins started along c. All the others leave it out. A small change in an actinide's spin doesn't show that the coupling matters little.", "The moments on plutonium are the spins alone, without the orbital moment, which opposes the spin and is usually as large or larger. The real moments on plutonium, and their order, may be quite different, or they may vanish.", "With spin–orbit coupling a gap in r²SCAN+U is usually too narrow, so it needn't be nearer the real one than the gap without.", "With a U, an order of the f orbitals can distort a crystal far more than it really does."], "caution": "Some of these results are doubtful; see the notes after them.", "structure": {"cell": {"a": 7.213, "b": 7.305, "c": 7.607, "alpha": 64.37, "beta": 64.57, "gamma": 64.85}, "sites": [["Cs", "2i", 0.3777, 0.3755, 0.3689], ["Cu", "1a", 0, 0, 0], ["Pu", "1b", 0, 0, 0.5], ["Pu", "1c", 0, 0.5, 0], ["Pu", "1d", 0.5, 0, 0], ["O", "2i", 0.0403, 0.7015, 0.0631], ["O", "2i", 0.0655, 0.6935, 0.6732], ["O", "2i", 0.0827, 0.067, 0.6524], ["O", "2i", 0.3012, 0.355, 0.9493], ["O", "2i", 0.3012, 0.9329, 0.9545], ["O", "2i", 0.3376, 0.9297, 0.3012]], "relaxed_in": "r²SCAN+U (U = 1 eV on Pu)", "starting_structure": "a calculated one from the Alexandria database"}, "values": {"magnetic_order": "ferromagnetic", "kind_of_order_is_decided_in_this_method": false, "net_moment_μB_per_formula_unit": 5.0, "magnetisation_T": 0.19, "site_moments_μB": {"Cu": 0.59, "Pu2": 1.22, "Pu3": 1.95, "Pu1": 1.07, "O3": -0.06, "O1": -0.04, "O5": -0.07, "O4": -0.09, "O6": -0.12, "O2": -0.11}, "with_spin_orbit": {"sizes_of_spin_moments_μB": {"Cu": 0.59, "Pu": {"from": 1.02, "to": 1.78}}, "net_spin_moment_μB_per_formula_unit": 4.79}, "without_it_on_the_same_k_points": {"sizes_of_spin_moments_μB": {"Cu": 0.59, "Pu": {"from": 1.07, "to": 1.95}}, "net_spin_moment_μB_per_formula_unit": 5.0}, "list_of_orders": [{"order": "spins opposed in none of the Cu–Pu3 pairs at 3.61 Å, none of the Cu–Pu2 pairs at 3.66 Å and half of the Cu–Pu1 pairs at 3.78 Å", "energy_meV_per_magnetic_atom": -15.5}, {"order": "parallel spins", "energy_meV_per_magnetic_atom": -14.7}, {"order": "spins opposed in all of the Cu–Pu3 pairs at 3.61 Å, none of the Cu–Pu2 pairs at 3.66 Å and all of the Cu–Pu1 pairs at 3.78 Å", "energy_meV_per_magnetic_atom": -13.8}, {"order": "spins opposed in all of the Cu–Pu3 pairs at 3.61 Å, all of the Cu–Pu2 pairs at 3.66 Å and none of the Cu–Pu1 pairs at 3.78 Å", "energy_meV_per_magnetic_atom": -2.1}, {"order": "Cu opposed to Pu (spins opposed in all of the Cu–Pu3 pairs at 3.61 Å, all of the Cu–Pu2 pairs at 3.66 Å and all of the Cu–Pu1 pairs at 3.78 Å)", "energy_meV_per_magnetic_atom": 0}]}, "ground_state": {"method": "r²SCAN+U", "program": "dft", "energy_above_hull_meV_per_atom": 71}, "notes_on_the_results": {"notes": ["By their coarse meshes of k-points, the list's energies can be several meV off.", "The crystal's relaxation began in space group R-3m with 18 atoms in the primitive cell, and didn't keep that symmetry.", "The magnetic order is undecided, since the lowest states are too close to rank with confidence. One of them has opposed spins and no net moment, and the values are for another. The pairs that O bridges at over 140° are Cu–O–Pu at 3.61 Å (142°) and 3.65 Å (145°).", "This is the lowest state found from 35 collinear starts. The list's distances and energies, per Cu or Pu atom, are from rougher runs with fewer k-points, on the structure relaxed from parallel spins. With the two compared states relaxed and with the full k-points, the best other state lies within 0.1 meV per Cu or Pu atom of it. The list leaves out further states, from −13.5 up.", "The electrons with a U may settle in several states, and this is the lowest that a search found in this cell. The orbitals with a U have less symmetry than the starting structure, and the atoms were free to follow.", "The crystal has moments on Cu, which has no U, and in our tests on such compounds the gap in r²SCAN+U was typically a third of HSE06's."]}}